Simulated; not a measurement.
{"formula": "ScZrTaO6", "space_group": "P4_2nm", "property": "spin–orbit splittings at the band edges", "method": {"name": "r²SCAN with spin–orbit coupling", "program": "dft", "known_error": "In our tests on 11 semiconductors with no atom heavier than tellurium, r²SCAN's split-off energies were typically 5% under the measured ones (in Carrier and Wei, arXiv:cond-mat/0403409), while its gaps are usually too narrow, and its spin splittings have had only one test against measurement (Sakano et al., arXiv:1205.3005)."}, "notes": ["The bands, and so the gap, were made self-consistent with spin–orbit coupling, with no atom moved.", "Coordinates of k are in the reciprocal axes of the conventional cell.", "The remaining notes are on the crystal's structure and ground state.", "In a wide-gap oxide of Ti, V, Nb, Ta, Mo or W, the gap in r²SCAN is typically 0 to 15% below the measured edge of absorption, by our tests."], "values": {"r²SCAN_gap_without_the_coupling_eV": 3.83, "r²SCAN_gap_with_the_coupling_eV": 3.8, "valence_top_at": "Γ", "conduction_bottom_at": "near k = (0.19, 0.18, 0)", "valence_spin_splitting_meV": 0, "valence_spin_splitting_coefficient_α_eV_Å": "under 0.05", "conduction_spin_splitting_meV": 32}, "structure": {"cell": {"a": 4.799, "c": 9.518}, "sites": [["Sc", "2a", 0, 0, 0], ["Zr", "2a", 0, 0, 0.333], ["Ta", "2a", 0, 0, 0.6671], ["O", "4c", 0.1907, 0.1907, 0.5089], ["O", "4c", 0.1918, 0.1918, 0.8252], ["O", "4c", 0.205, 0.205, 0.1688]], "relaxed_in": "r²SCAN", "starting_structure": "a calculated one from the Alexandria database"}, "ground_state": {"method": "r²SCAN", "program": "dft", "energy_above_hull_meV_per_atom": 37, "magnetic_order": "none"}, "notes_on_the_results": {"notes": ["Without the coupling, neither edge is a threefold level that lies clear of the other bands, so no split-off energy is given.", "Spins at the valence edge: the band's two branches lie within 1 meV of each other. Near Γ they have no splitting that is linear in k, or one with a coefficient under 0.05 eV Å.", "Spins at the conduction edge: the band's two branches lie 32 meV apart. The edge is a valley away from the k-points at which time reversal makes them meet, so it has no linear coefficient."]}, "run_times": {"this_property": ["r²SCAN+SOC single point with band energies (18 atoms, 75 k-points, with a search for the band edges over many further k-points): 49 s on 16 vCPUs (AMD EPYC)."]}}